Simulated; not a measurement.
{"formula": "CsNiIrBr6", "space_group": "P312", "property": "relaxed structure and formation energy", "method": {"name": "r²SCAN+U+rVV10 (U = 2.4 eV on Ni)", "program": "dft", "known_error": "On oxides and halides with a U in our tests, it missed measured formation enthalpies by 0.03 eV per atom and volumes by 2% on average. Its competing phases and elements may have used any of our builds. Put on one zero, their energies agreed within 0.13 meV per atom in nine of ten, but about one magnetic run in fifty ended in another state."}, "notes": ["A learned potential took the relaxation's first steps, and DFT finished it. No distortion of lower symmetry was looked for, except any that an order of spins or orbitals brings, so the crystal may be unstable against one.", "The values with spin–orbit coupling rest on a further run, with no atom moved and the spins started along c. All the others leave it out.", "The hull is built from a list of measured and predicted phases of these elements, in the same method. Most of those were relaxed by a learned potential and then loosely by DFT, which in a few left the potential's cell as it was.", "The energies of the metals with a U, and of O₂, F₂ and Cl₂, each have a shift that is fitted to measured formation enthalpies.", "The formation energy is relative to bcc Cs, Ni's fitted energy, fcc Ir and solid Br₂.", "Our list of phases has no other structure of this formula, so none was compared.", "In our tests on five chlorides and bromides, the gap in r²SCAN with a U was up to 1.5 eV too narrow.", "With spin–orbit coupling a gap in r²SCAN+U+rVV10 is usually too narrow, so it needn't be nearer the real one than the gap without.", "r²SCAN+U+rVV10 can choose the wrong magnetic order, or give one to a crystal that really has none."], "caution": "Some of these results are doubtful; see the notes after them.", "structure": {"cell": {"a": 6.481, "c": 8.209}, "sites": [["Cs", "1a", 0, 0, 0], ["Ni", "1d", "1/3", "2/3", 0.5], ["Ir", "1f", "2/3", "1/3", 0.5], ["Br", "6l", 0.3622, 0.0071, 0.3271]], "relaxed_in": "r²SCAN+U+rVV10 (U = 2.4 eV on Ni)", "before_relaxation": {"source": "a calculated one from the Alexandria database", "space_group": "P312", "cell": {"a": 6.609, "c": 8.313}, "sites": [["Cs", "1a", 0, 0, 0], ["Ni", "1d", "1/3", "2/3", 0.5], ["Ir", "1f", "2/3", "1/3", 0.5], ["Br", "6l", 0.3669, 0.0059, 0.3304]]}}, "values": {"formation_energy_eV_per_atom": -0.814, "energy_above_hull_meV_per_atom": 63, "band_gap_eV": 2.09, "gap_is_direct": false, "least_direct_gap_eV": 2.16, "density_g_per_cm3": 4.8, "volume_Å3_per_atom": 33.18, "magnetic_order": "ferromagnetic", "kind_of_order_is_decided_in_this_method": false, "net_moment_μB_per_formula_unit": 2.0, "formation_energy_with_spin_orbit_eV_per_atom": -0.812, "band_gap_with_spin_orbit_eV": 1.91, "dimensions_of_bonding": 3, "is_polar": false, "nearest_neighbours_Å": {"Ir–Br": 2.49, "Ni–Br": 2.55, "Cs–Br": 3.55}, "neighbours": {"Cs": "6 Br at 3.55 Å", "Ni": "6 Br at 2.55 Å [NiBr₆ octahedron, angles 83 to 93°]", "Ir": "6 Br at 2.49 Å [IrBr₆ octahedron, angles 85 to 93°]", "Br": "1 Ir at 2.49 Å, 1 Ni at 2.55 Å (Ir–Br–Ni 96°) and 1 Cs at 3.55 Å"}, "shortest_distances_of_other_pairs_Å": {"Ni–Ir": 3.74}, "lowest_mixture_of_other_formulas": [{"formula": "CsNiBr3", "space_group": "P6_3/mmc", "share_of_atoms": 0.556, "formation_energy_eV_per_atom": -1.27, "structure_is_from": "the Materials Project"}, {"formula": "IrBr3", "space_group": "C2/m", "share_of_atoms": 0.444, "formation_energy_eV_per_atom": -0.386, "structure_is_from": "the Materials Project"}], "energy_above_that_mixture_meV_per_atom": 63}, "notes_on_the_results": {"notes": ["Another state ties with parallel spins, which are shown by convention.", "The lowest orders that were compared lie within 1 meV per magnetic atom of each other, so in this method the crystal would order only below about 10 K, if at all, unless other pairs of spins couple more strongly.", "Through its 6 Br, Ni shares edges with 3 Ir. Through its 6 Br, Ir shares edges with 3 Ni. That count leaves out Cs.", "The magnetic order is undecided, since the lowest states are too close to rank with confidence.", "Occupations of the d shells' natural orbitals, out of 1 for each spin, with U = 2.4 eV on Ni: Ni, majority 1.00 × 5 and minority 1.00 × 3, 0.20 × 2.", "The band gap runs from the top of the valence bands at M in the majority spin to the bottom of the conduction bands at L in the other. The least direct gap within one spin lies at M."]}, "run_times": {"relaxation_and_ground_state": ["The learned potential PET-OMat, first guess at the structure, which DFT may not use (9 atoms): 9 s on 4 vCPUs (Intel Xeon).", "r²SCAN+U+rVV10 single point, 5 runs (9 atoms): from 15 s (48 k-points, light settings) to 50 s (150 k-points, spin-polarised) on 4 vCPUs (Intel Xeon), summing to 2.2 min.", "r²SCAN+U+rVV10 single point, 4 runs (18 atoms, spin-polarised): from 15 s (32 k-points, light settings) to 27 s (75 k-points) on 16 vCPUs (Intel Xeon), summing to 81 s.", "r²SCAN+U+rVV10 relaxation (9 atoms, 48 k-points, spin-polarised, 5 steps): 8 s on 16 vCPUs (AMD EPYC).", "r²SCAN+U+rVV10 single point with band energies, 2 runs (9 atoms, 150 k-points, spin-polarised): 22 s (bands at 53 k-points) and 25 s (bands at 59 k-points) on 16 vCPUs (Intel Xeon).", "r²SCAN+U+rVV10 single point with band energies (9 atoms, 3×3×3 k-mesh, bands at 14 k-points, spin-polarised): 28 s on 4 vCPUs (Intel Xeon).", "r²SCAN+U+rVV10+SOC single point with band energies, 2 runs (9 atoms, 3×3×3 k-mesh): 22 s (bands at 14 k-points) and 24 s (with a search for the band edges over many further k-points) on 16 vCPUs (Intel Xeon).", "Together these used 60 vCPU-minutes."]}}